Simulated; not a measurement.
{"formula": "C6H5CuN4O2S", "space_group": "P2_1/c", "property": "relaxed structure and formation energy", "method": {"name": "r²SCAN+rVV10", "program": "dft", "known_error": "On molecular and organic crystals with hydrogen in our tests, none with a Hubbard U, it put 14 formation energies 0.1 eV per atom below their measured enthalpies, and made volumes 5% too small, on average. Its competing phases and elements may have used any of our builds. Put on one zero, their energies agreed within 0.13 meV per atom in nine of ten, but about one magnetic run in fifty ended in another state."}, "notes": ["The hull is built from a list of measured and predicted phases of these elements, in the same method. Most of those were relaxed by a learned potential and then loosely by DFT, which in a few left the potential's cell as it was.", "In our tests the cohesive energies of 22 transition metals missed by 0.4 eV per atom on average, and a compound carries its elements' errors in proportion.", "The formation energy leaves out zero-point energy, which matters with so much hydrogen, and in our tests those of compounds rich in N–H bonds lay 0.06 to 0.19 eV per atom below their measured enthalpies.", "An organic compound can lie far above the hull and still keep, since its bonds change only over high barriers.", "The groups are judged by their atoms' distances, and leave out bonds to metals.", "A label such as C1 counts that element's sites, in the structure's order.", "The formation energy is relative to fcc Cu, graphite, O₂ molecules, N₂ molecules, H₂ molecules and orthorhombic S₈.", "Our list of phases has no other structure of this formula, so none was compared.", "r²SCAN+rVV10 puts Cu's and Ag's filled d levels too high, so such a compound's gap is typically 0.6 to 1.1 eV too narrow, and can close."], "values": {"formation_energy_eV_per_atom": -0.068, "energy_above_hull_meV_per_atom": 360, "cohesive_energy_eV_per_atom": 4.81, "band_gap_eV": 1.03, "gap_is_direct": false, "least_direct_gap_eV": 1.16, "density_g_per_cm3": 2.13, "volume_Å3_per_atom": 10.72, "magnetic_order": "none", "covalent_groups_of_non_metals_per_formula_unit": {"C5H5N3O2": 1, "CNS": 1}, "dimensions_of_bonding": 1, "is_polar": false, "nearest_neighbours_Å": {"N–H": 1.01, "C–H": 1.08, "C–N": 1.17, "O–N": 1.23, "C–C": 1.37, "C–S": 1.64, "Cu–N": 1.91}, "neighbours": {"Cu": "2 N at 1.91 and 2.01 Å (123° apart), 2 S at 2.30 and 2.42 Å and 1 Cu at 2.66 Å [CuN₂S₂ tetrahedron, angles 103 to 123°]", "C1": "2 N at 1.33 and 1.36 Å and 1 C at 1.42 Å", "C2 and C4": "1 H at 1.08 Å and 2 C at 1.37 to 1.42 Å (C–C–C 118 to 120°)", "C3": "1 H at 1.08 Å, 1 N at 1.33 Å and 1 C at 1.38 Å (N–C–C 122°)", "C5": "2 C at 1.38 and 1.40 Å and 1 N at 1.43 Å", "C6": "1 N at 1.17 Å and 1 S at 1.64 Å (N–C–S 179°)", "O1 and O2": "1 N at 1.23 to 1.24 Å", "N1": "2 C at 1.33 and 1.36 Å (118° apart) and 1 Cu at 2.01 Å", "N2": "2 H at 1.01 Å (118° apart) and 1 C at 1.33 Å", "N3": "1 C at 1.17 Å and 1 Cu at 1.91 Å (C–N–Cu 163°)", "N4": "2 O at 1.23 and 1.24 Å (123° apart) and 1 C at 1.43 Å", "H1, H4 and H5": "1 C at 1.08 Å", "H2": "1 N at 1.01 Å, facing 1 O at 2.39 Å (N–H···O 111°)", "H3": "1 N at 1.01 Å, facing 1 N at 2.22 Å (N–H···N 159°)", "S": "1 C at 1.64 Å and 2 Cu at 2.30 and 2.42 Å"}, "lowest_mixture_of_other_formulas": [{"formula": "NH4CH2O2N", "space_group": "Ibam", "share_of_atoms": 0.362, "formation_energy_eV_per_atom": -0.731, "structure_is_from": "the Materials Project"}, {"formula": "C", "share_of_atoms": 0.27}, {"formula": "N2", "space_group": "P4_2/mnm", "share_of_atoms": 0.132, "formation_energy_eV_per_atom": -0.047, "structure_is_from": "the Materials Project"}, {"formula": "NH4HCO3", "space_group": "Pccn", "share_of_atoms": 0.132, "formation_energy_eV_per_atom": -0.965, "structure_is_from": "the Materials Project"}, {"formula": "CuS", "space_group": "R-3m", "share_of_atoms": 0.105, "formation_energy_eV_per_atom": -0.291, "structure_is_from": "our own calculations"}], "energy_above_that_mixture_meV_per_atom": 360}, "measured": ["Measured at 296 K: a = 5.899 Å, b = 14.251 Å, c = 10.943 Å and β = 106.23° (Hassanein et al., Inorganic chemistry, 2015; COD 4346602). The relaxed volume is 7.8% smaller. In the measured cell, the relaxed fractional coordinates put every atom but H within 0.11 Å of its measured place, and every H within 0.26 Å. A measured place of H is often rough, above all where it was found with X-rays, which hardly see H and put it too near the atom that it is bonded to.", "Measured: volume 11.62 Å³/atom (296 K, diffraction)."], "structure": {"cell": {"a": 5.901, "b": 13.992, "c": 10.413, "beta": 108.67}, "sites": [["Cu", "4e", 0.0736, 0.0694, 0.4355], ["C", "4e", 0.0113, 0.2225, 0.8827], ["C", "4e", 0.0792, 0.6298, 0.6097], ["C", "4e", 0.2076, 0.7154, 0.9877], ["C", "4e", 0.2394, 0.6161, 0.5415], ["C", "4e", 0.3037, 0.6955, 0.479], ["C", "4e", 0.5001, 0.5145, 0.1538], ["O", "4e", 0.4164, 0.1107, 0.0825], ["O", "4e", 0.5012, 0.7452, 0.8391], ["N", "4e", 0.0538, 0.7012, 0.0555], ["N", "4e", 0.1651, 0.2393, 0.8153], ["N", "4e", 0.3221, 0.0422, 0.3606], ["N", "4e", 0.4723, 0.6863, 0.4073], ["H", "4e", 0.0205, 0.5707, 0.6583], ["H", "4e", 0.2249, 0.1862, 0.7687], ["H", "4e", 0.2255, 0.1938, 0.3086], ["H", "4e", 0.2583, 0.6538, 0.9399], ["H", "4e", 0.3146, 0.5465, 0.5347], ["S", "4e", 0.2503, 0.0259, 0.6716]], "relaxed_in": "r²SCAN+rVV10", "before_relaxation": {"source": "a measured one from the Crystallography Open Database", "space_group": "P2_1/c", "cell": {"a": 5.899, "b": 14.251, "c": 10.943, "beta": 106.23}, "sites": [["Cu", "4e", 0.0772, 0.075, 0.4345], ["C", "4e", 0.0088, 0.2204, 0.8808], ["C", "4e", 0.0865, 0.6302, 0.6127], ["C", "4e", 0.2039, 0.7202, 0.9891], ["C", "4e", 0.2423, 0.6169, 0.5443], ["C", "4e", 0.3011, 0.6938, 0.4807], ["C", "4e", 0.4859, 0.5164, 0.1471], ["O", "4e", 0.4212, 0.1107, 0.0853], ["O", "4e", 0.4937, 0.7498, 0.8408], ["N", "4e", 0.0511, 0.7057, 0.0571], ["N", "4e", 0.1625, 0.2359, 0.8136], ["N", "4e", 0.3396, 0.0448, 0.3656], ["N", "4e", 0.4683, 0.684, 0.4068], ["H", "4e", 0.0419, 0.5802, 0.6553], ["H", "4e", 0.2047, 0.1906, 0.7729], ["H", "4e", 0.2193, 0.2088, 0.311], ["H", "4e", 0.2457, 0.6698, 0.9458], ["H", "4e", 0.3083, 0.5582, 0.5399], ["S", "4e", 0.2346, 0.0264, 0.6635]]}}, "notes_on_the_results": {"notes": ["DFT reaches this structure both by itself and after a learned potential has taken the relaxation's first steps. No distortion of lower symmetry was looked for, except any that an order of spins or orbitals brings, so the crystal may be unstable against one.", "Its volume ends 8% smaller than in the measured structure from which it began. The calculation leaves out thermal and zero-point expansion.", "The strongest bonds, judged by their lengths, form chains, and the shortest contact between those is O–H at 2.29 Å. Between atoms other than H it is O–N at 2.91 Å.", "The CuS in the mixture lies 8 meV per atom below a measured form, which is in space group P6_3/mmc (COD 9009723).", "No moments survive from a start with parallel spins.", "The band gap is indirect, from the zone-boundary point k = (0.5, 0, 0) to a point near k = (0.07, 0.05, −0.51). The least direct gap lies at the zone-boundary point k = (0.5, 0, 0). Here k is in the reciprocal axes of the conventional cell."]}, "run_times": {"relaxation_and_ground_state": ["The learned potential PET-MAD, first guess at the structure, which DFT may not use (76 atoms): 64 s on 4 vCPUs (AMD EPYC).", "r²SCAN+rVV10 single point, 2 runs (76 atoms, 12 k-points, spin-polarised): 23 to 24 s each on 16 vCPUs (AMD EPYC).", "r²SCAN+rVV10 relaxation, 5 runs (76 atoms): from 14 s (12 k-points, 2 steps) to 45 s (12 k-points, 14 steps) on 16 vCPUs (AMD EPYC), summing to 2.4 min.", "r²SCAN+rVV10 single point with band energies, 3 runs (76 atoms, 12 k-points): from 24 s (bands at 25 k-points) to 30 s (bands at 46 k-points) on 16 vCPUs (AMD EPYC), summing to 82 s.", "Together these used 77 vCPU-minutes."]}}